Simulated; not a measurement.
{"formula": "Ba2Ga2SiO7", "space_group": "P2_1", "property": "Seebeck coefficient against doping and temperature", "of": {"carriers": "holes"}, "method": {"name": "Boltzmann equation at a constant relaxation time, on HSE06's bands with spin–orbit coupling, as our own script fitted them to its levels and r²SCAN's", "program": "The DFT code and BoltzTraP2 26.3.1", "known_error": "In our only tests with gaps over 1 eV in r²SCAN, on three oxides and TiCoSb, whose gaps reach 2.2 eV, it fell short of all 14 measured coefficients, typically by a third. Our checks add no k-points between the lines that a note describes, so a value can occasionally be off by several times what they show, above all where many bands cross near an edge, as in a supercell."}, "notes": ["Each mass is that of one parabolic band with as many holes and the same conductivity or Seebeck coefficient.", "While one sign of carrier conducts, the coefficient depends on how the relaxation time changes with energy, and not on its length. The second set of values has scattering in proportion to the density of states, which in doped crystals missed measurements by more, nearly always falling short, and sometimes had the wrong sign.", "The highest power factor is sought among the dopings of 10¹⁷ to 10²¹ per cm³ that give the coefficient the carriers' own sign, and leave the Fermi level within 0.5 eV of the gap.", "Doping only moves the Fermi level in the static crystal's bands, which is crude at 10²¹ per cm³. Phonon drag and polarons are left out, and whether the crystal can be so doped or so heated isn't calculated.", "The remaining notes are on the crystal's structure and ground state.", "The gap in r²SCAN is typically 20 to 30% too narrow, by our tests."], "caution": "Some of these results are doubtful; see the notes after them.", "values": {"net_doping_per_cm3": [1e+18, 1e+19, 1e+20, 1e+21], "seebeck_coefficient_microvolt_per_K": {"300 K": [749, 550, 351, 144], "600 K": [772, 574, 374, 169], "900 K": [786, 588, 389, 185]}, "seebeck_coefficient_with_scattering_by_density_of_states_microvolt_per_K": {"300 K": [766, 568, 368, 158], "600 K": [776, 578, 378, 170], "900 K": [787, 588, 389, 184]}, "seebeck_coefficient_by_axis_microvolt_per_K": {"best conducting": {"300 K": [749, 551, 351, 143], "600 K": [768, 569, 370, 163], "900 K": [779, 581, 382, 176]}, "second": {"300 K": [697, 499, 300, null], "600 K": [893, 695, 497, 301], "900 K": [887, 688, 489, 283]}, "third": {"300 K": [null, null, null, null], "600 K": [null, null, null, null], "900 K": [852, 654, 456, 265]}}, "conductivity_over_relaxation_time_1e18_per_ohm_m_s": {"300 K": [0.0034, 0.034, 0.34, 3.2], "600 K": [0.0025, 0.025, 0.25, 2.3], "900 K": [0.0018, 0.018, 0.18, 1.7]}, "conductivity_over_relaxation_time_by_axis_1e18_per_ohm_m_s": {"best conducting": {"300 K": [0.0099, 0.099, 0.99, 9.3], "600 K": [0.0071, 0.071, 0.71, 6.4], "900 K": [0.0051, 0.051, 0.5, 4.5]}, "second": {"300 K": [0.00025, 0.0025, 0.024, null], "600 K": [0.00023, 0.0023, 0.023, 0.26], "900 K": [0.00029, 0.0029, 0.029, 0.31]}, "third": {"300 K": [null, null, null, null], "600 K": [null, null, null, null], "900 K": [0.00012, 0.0012, 0.012, 0.12]}}, "fermi_level_below_the_valence_band_top_eV": {"300 K": [-0.18, -0.12, -0.06, 0.01], "600 K": [-0.4, -0.28, -0.16, -0.03], "900 K": [-0.62, -0.45, -0.27, -0.07]}, "conductivity_mass_in_electron_masses": {"300 K": [8.2, 8.2, 8.3, 8.9], "600 K": [11, 11, 11, 12], "900 K": [15, 15, 15, 17]}, "seebeck_mass_in_electron_masses": {"300 K": [7.2, 7.2, 7.1, 5.7], "600 K": [4.3, 4.3, 4.3, 3.6], "900 K": [3.2, 3.2, 3.2, 2.8]}, "highest_power_factor_over_relaxation_time_1e10_W_per_m_K2_s": {"300 K": 7.2, "600 K": 6.7, "900 K": 5.7}, "doping_at_that_power_factor_per_cm3": {"300 K": 6e+20, "600 K": 7e+20, "900 K": 8e+20}, "seebeck_coefficient_at_that_power_factor_microvolt_per_K": {"300 K": 194, "600 K": 201, "900 K": 202}, "gap_of_these_bands_eV": 5.08}, "structure": {"cell": {"a": 5.602, "b": 8.142, "c": 8.146, "beta": 89.99}, "sites": [["Ba", "2a", 0.0022, 0, 0.0919], ["Ba", "2a", 0.0144, 0.6757, 0.4176], ["Ga", "2a", 0.4751, 0.4773, 0.6082], ["Ga", "2a", 0.4994, 0.3354, 0.2456], ["Si", "2a", 0.4616, 0.1953, 0.8902], ["O", "2a", 0.2064, 0.9796, 0.3869], ["O", "2a", 0.2531, 0.6953, 0.1038], ["O", "2a", 0.3129, 0.6654, 0.6808], ["O", "2a", 0.318, 0.4144, 0.4157], ["O", "2a", 0.3307, 0.2518, 0.0647], ["O", "2a", 0.3386, 0.0158, 0.8441], ["O", "2a", 0.3494, 0.3217, 0.7543]], "relaxed_in": "r²SCAN", "starting_structure": "a guess, made by putting other elements into another crystal's structure, and relaxing or resizing it with learned potentials"}, "ground_state": {"method": "r²SCAN", "program": "dft", "energy_above_hull_meV_per_atom": 0, "magnetic_order": "none"}, "notes_on_the_results": {"notes": ["The holes are so heavy that they may hop rather than move in bands, which the calculation assumes.", "The bands are r²SCAN's, corrected by a fit to HSE06's own levels at 36 k-points. Near the edges the fit misses a point that is left out of it by about 1 meV, on average.", "The bands have a gap of 5.08 eV, against a gap of 3.98 eV in r²SCAN with spin–orbit coupling.", "Within 0.3 eV of their top, the valence bands have maxima at the zone-boundary point k = (0.5, 0, 0.5) (one valley) and at the zone-boundary point k = (0.5, 0, 0) (one valley, 0.12 eV lower). Here k is in the reciprocal axes of the conventional cell. Valleys with a barrier of under 15 meV between them count as one. Where two bands cross, the interpolation can make the crossing look like a valley.", "The sums count the calculated bands' states within 1.2 eV of the band edges, with BoltzTraP2's limit on the Fermi function's argument (fd._FD_XMAX) set to 60. For the second set, our script finds the mean squared velocity at each energy in bins of 0.005 meV, on up to eight randomly shifted k-meshes.", "BoltzTraP2 interpolated the bands from 1,106 k-points that symmetry leaves distinct, and misses further points near the edges by about 1 meV. The crystal's lattice planes lie up to 8.1 Å apart, so each k-point near a band edge was put on a line of 16 across the zone, at right angles to those planes. As a check, the sums were repeated with lines of half as many, and with a Fourier series that is smoother from one line to the next, each time with other random shifts. That changes the given tables of Seebeck coefficients and conductivities by 1% or less, with a coefficient's size taken as at least 86 μV/K and at most 500. The values along an axis are null wherever it conducts under 2% as well as the best, since the fit's errors of a few meV can exceed the bands' own dispersion along it.", "The values without an axis are for grains of all orientations side by side. In so low a symmetry the axes are the conductivity's principal ones, which are found anew at each doping and temperature. It can conduct under 5% as well along the second and along the third as it does at best, so the coefficient there is of little use."]}, "run_times": {"this_property": ["r²SCAN+SOC single point with band energies, 6 runs (24 atoms, 24 k-points): from 30 s (bands at 6 k-points) to 98 s (bands at 75 k-points) on 16 vCPUs (Intel Xeon), summing to 6.2 min.", "Gaussian-process model of a hybrid's correction to the bands, 3 runs: 2 s each on 4 vCPUs (Intel Xeon), summing to 6 s.", "HSE06+SOC single point with band energies, 3 runs (24 atoms, 12 k-points, light settings): from 3.8 min to 4.8 min (both of those: bands at 9 k-points) on 32 vCPUs (Intel Xeon), summing to 13 min.", "r²SCAN+SOC single point with band energies, 11 runs (24 atoms, 24 k-points, bands at 83 k-points): 2.2 to 6.3 min each on 16 vCPUs (Intel Xeon), summing to 36 min.", "BoltzTraP2, band interpolation and Boltzmann transport, 3 runs (24 atoms, 34 bands): from 27 s (1,106 irreducible k-points) to 37 s (559 irreducible k-points) on 4 vCPUs (AMD EPYC), summing to 96 s.", "BoltzTraP2, band interpolation and search for valleys (24 atoms, 34 bands, 199 irreducible k-points): 4 s on 4 vCPUs (AMD EPYC).", "Together these used 18 vCPU-hours."]}}